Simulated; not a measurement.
{"formula": "Tl3SmSb2Se6", "space_group": "C2/m", "property": "effective masses", "method": {"name": "r²SCAN+rVV10 without spin–orbit coupling or phonons, as the bare bands' conductivity masses, averaged over each edge's carriers at 300 K", "program": "Our DFT code and BoltzTraP2 26.3.1", "known_error": "Without spin–orbit coupling, masses in compounds of Tl, Pb, Bi, Po or At can be far off, and in our tests on two lead chalcogenides were about four times the measured ones or more."}, "notes": ["A carrier's mass is the harmonic mean over directions.", "The distance to the next band is the least at one k-point, among the states within 0.1 eV of the edge.", "Spin–orbit coupling on its heavy atoms can change the masses markedly.", "Real 4f levels, which are left out, can lie within the gap, and then take the place of a band edge.", "Coordinates of k are in the reciprocal axes of the conventional cell.", "The remaining notes are on the crystal's structure and ground state.", "Sm is calculated as trivalent, with its 4f electrons held in the core, so their moment and levels are left out. Its PAW file is pslibrary's, regenerated with an added f projector that was set by agreement with VASP.", "Sm's empty 4f level may really lie below the conduction band, and narrow the gap.", "Without spin–orbit coupling, a narrow gap in r²SCAN+rVV10 of a compound of Sb, Te, Hg or Tl can be too wide as well as too narrow.", "With spin–orbit coupling a gap in r²SCAN+rVV10 is usually too narrow, so it needn't be nearer the real one than the gap without.", "The ground state's values with spin–orbit coupling are our DFT code's without it, plus the changes that VASP finds in r²SCAN, since our DFT code can't add it with our PAW files that hold 4f electrons in the core."], "caution": "The crystal's structure or ground state is in some doubt; see the notes after the results.", "structure": {"cell": {"a": 7.254, "b": 12.558, "c": 7.942, "beta": 107.7}, "sites": [["Tl", "2a", 0, 0, 0], ["Tl", "4g", 0, 0.3362, 0], ["Sm", "2d", 0, 0.5, 0.5], ["Sb", "4h", 0, 0.1665, 0.5], ["Se", "4i", 0.2315, 0, 0.7084], ["Se", "8j", 0.2397, 0.3314, 0.7123]], "relaxed_in": "r²SCAN+rVV10", "starting_structure": "a calculated one from the Alexandria database"}, "values": {"electron_mass_mₑ": 0.21, "electron_masses_by_direction_mₑ": {"at 7° from [10−1]": 0.12, "along b": 0.31, "at 13° from [101]": 0.34}, "electron_density_of_states_mass_mₑ": 0.23, "effective_density_of_conduction_states_at_300_K_per_cm3": 2.7e+18, "conduction_bottom_at": "zone-boundary point k = (0, 1, 0)", "distance_to_the_next_conduction_band_eV": 0.78, "hole_mass_mₑ": 1.1, "hole_masses_by_direction_mₑ": {"at 20° from a": 0.85, "along b": 1.1, "at 20° from the normal to the ab plane": 1.6}, "hole_density_of_states_mass_mₑ": 1.5, "effective_density_of_valence_states_at_300_K_per_cm3": 4.5e+19, "valence_top_at": "zone-boundary point k = (0, 0, 0.5)", "distance_to_the_next_valence_band_eV": 0.32}, "ground_state": {"method": "r²SCAN+rVV10", "program": "our DFT code", "energy_above_hull_meV_per_atom": 6, "magnetic_order_without_4f_moments": "none"}, "notes_on_the_results": {"notes": ["The remaining notes are on the crystal's structure and ground state.", "The ground state's band edges weren't searched for again with spin–orbit coupling, so its gap with that may be too wide."]}, "run_times": {"this_property": ["Our DFT code, r²SCAN+rVV10 single point with band energies, 6 runs (12 atoms, 30 k-points): from 14 s (bands at 53 k-points) to 61 s (bands at 320 k-points) on 16 vCPUs, summing to 3.6 min.", "BoltzTraP2, band interpolation and Boltzmann transport (12 atoms, 3 bands, 783 irreducible k-points): 23 s on 4 vCPUs (Intel Xeon).", "Together these used 60 vCPU-minutes."]}}